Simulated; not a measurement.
{"formula": "Bi4Si3O12", "space_group": "I-43d", "property": "the elastic constants, and the bulk, shear and Young's moduli", "method": {"name": "small strains, starting from the crystal as relaxed in vdW-DF-cx", "program": "VASP 6.6.1", "run_in": "vdW-DF-cx", "as_run": ["VASP strained the relaxed crystal, in vdW-DF-cx."], "in_general": "The cell is strained slightly along each independent direction, its atoms are relaxed, and the elastic constants are read from the stresses, in the ground state's own method and magnetic order. The moduli are Hill's means for a dense polycrystal at 0 K. They say how a perfect crystal gives at first, and nothing of when it yields or breaks. Our DFT code, VASP or ABINIT gives the forces and stresses, and our own scripts fit the constants to them. Outside our DFT code they also relax the atoms, and they correct VASP's stress for its cutoff."}, "notes": ["VASP strained the relaxed crystal, in vdW-DF-cx."], "values": {"bulk_modulus_in_GPa": 68, "shear_modulus_in_GPa": 54, "Young's_modulus_in_GPa": 127}, "structure": {"cell": {"a": 10.276}, "sites": [["Bi", "16c", 0.0807, 0.0807, 0.0807], ["Si", "12a", 0.375, 0, 0.25], ["O", "48e", 0.0383, 0.1198, 0.6892]], "relaxed_in": "vdW-DF-cx", "starting_structure": "a measured one from the Crystallography Open Database"}, "notes_on_the_results": {"notes": ["Elastic constants in GPa (atoms relaxed under strains of about 1%): C₁₁ = 146, C₁₂ = 28.9, C₄₄ = 50.5.", "A polycrystal, by Hill's mean: bulk modulus 68.0 GPa, shear modulus 53.7 GPa, Young's modulus 127 GPa, Poisson's ratio 0.19."]}, "run_times": {"this_calculation": ["The learned potential PET-OMat, finite-difference Hessian to precondition DFT's relaxation, 3 runs (38 atoms): 5 to 9 s each on 4 vCPUs (AMD EPYC), summing to 22 s.", "VASP, vdW-DF-cx relaxation in a fixed cell for the elastic constants, 3 runs (38 atoms, 32 k-points): from 5.4 min (2 steps) to 6.6 min (4 steps) on 32 vCPUs (AMD EPYC), summing to 18 min.", "Together these used 9.7 vCPU-hours."]}}